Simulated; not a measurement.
{"formula": "Cu2SnSiTe4", "space_group": "Fmm2", "property": "band gap", "method": {"name": "HSE06, without phonons or spin–orbit coupling, but for the values that name the coupling", "program": "dft", "known_error": "In our tests on 80 compounds of Cu or Ag, HSE06 missed the measured gap by 0.35 eV on average, and was usually too narrow."}, "notes": ["HSE06's band edges were sought on its k-mesh, at points where the ground state's bands lie at or near their edges, and where its own levels pointed to a narrower gap. So a place that symmetry doesn't fix is usually taken from those bands, and is only rough.", "The change that spin–orbit coupling makes to the gap is from HSE06 made self-consistent with it.", "Coordinates of k are in the reciprocal axes of the conventional cell.", "The remaining notes are on the crystal's structure and ground state.", "r²SCAN+rVV10 puts Cu's and Ag's filled d levels too high, so such a compound's gap is typically 0.6 to 1.1 eV too narrow, and can close."], "structure": {"cell": {"a": 8.492, "b": 9.837, "c": 10.864}, "sites": [["Cu", "8b", 0.25, 0.25, 0], ["Sn", "4a", 0, 0, 0.2173], ["Si", "4a", 0, 0, 0.7524], ["Te", "8c", 0, 0.2135, 0.6274], ["Te", "8d", 0.2336, 0, 0.8999]], "relaxed_in": "r²SCAN+rVV10", "starting_structure": "a calculated one from the Alexandria database"}, "values": {"band_gap_eV": 0.19, "gap_type": "indirect", "valence_top_at": "near k = (0.14, 0.49, 1)", "conduction_bottom_at": "zone-boundary point k = (1, 0, 0)", "least_direct_gap_eV": 0.81, "least_direct_gap_at": "zone-boundary point k = (1, 0, 0)", "band_gap_with_spin_orbit_eV": 0.15, "least_direct_gap_with_spin_orbit_eV": 0.73}, "ground_state": {"method": "r²SCAN+rVV10", "program": "dft", "energy_above_hull_meV_per_atom": 114, "band_gap_eV": 0.0, "band_gap_with_spin_orbit_eV": 0.0, "magnetic_order": "none"}, "run_times": {"this_property": ["HSE06 single point with band energies, 4 runs (8 atoms): from 39 s (45 k-points, bands at 6 k-points) to 51 s (45 k-points, bands at 4 k-points) on 16 vCPUs (Intel Xeon), summing to 2.9 min.", "HSE06 single point, 2 runs (8 atoms): 20 s (45 k-points) and 29 s (75 k-points) on 16 vCPUs (Intel Xeon).", "HSE06+SOC single point with band energies, 2 runs (8 atoms, 45 k-points): 2.5 min (bands at 2 k-points) and 2.9 min (bands at 4 k-points) on 32 vCPUs (Intel Xeon).", "Together these used 3.9 vCPU-hours."]}}